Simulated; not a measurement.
{"material": "amorphous Si₈₁La₁₄Al₅ oxynitride with 19% N", "nominal_atomic_percent": {"Al": 1.82, "La": 5.11, "N": 12.07, "O": 51.43, "Si": 29.57}, "how_its_cells_were_made": "The learned potential PET-MAD-S 1.6 cooled 6 melts of about 100 atoms (starting temperature 3900 to 4500 K) at 87 to 98 K/ps, with its pressure corrected to DFT's, to 45% of their starting temperature, and then to 300 K in a few ps. VASP, in r²SCAN+rVV10 without spin, then relaxed each glass's atoms and volume at 0 K. Springs kept the hot anions from pairing. So fast a quench leaves more disorder than a real glass has, and the composition may really crystallise or unmix.", "cell": "Number 1 of 6. One cell's values scatter about the glass's.", "atoms_in_the_cell": {"Al": 2, "La": 5, "N": 13, "O": 53, "Si": 31}, "structure": {"method": "A learned potential's quench, last relaxed in r²SCAN+rVV10 by our DFT code.", "cubic_cell_side_angstrom": 11.046, "positions_angstrom": {"Al": [[5.64, 9.04, 2.32], [1.81, 6.9, 6.12]], "La": [[10.51, 8.43, 2.96], [7.51, 3.65, 3.42], [0.66, 1.2, 8.66], [5.23, 5.91, 1.57], [9.74, 8.79, 7.21]], "N": [[0.27, 2.33, 3.81], [1.02, 4.06, 1.4], [1.52, 9.59, 2.13], [6.26, 7.97, 5.39], [1.35, 5.65, 10.21], [1.12, 1.54, 1.3], [9.58, 1.27, 5.19], [0.44, 2.89, 6.69], [2.06, 2.9, 9.95], [9.48, 10.01, 9.3], [8.1, 7.25, 8.15], [4.16, 8.11, 1.86], [7.06, 0.39, 9.87]], "O": [[2.85, 10.13, 8.56], [2.32, 4.53, 7.85], [4.91, 9.33, 7.12], [9.77, 8.92, 0.9], [8.93, 0.93, 7.78], [5.66, 3.52, 2.07], [5.0, 1.48, 4.96], [6.08, 6.35, 9.97], [10.19, 5.61, 8.7], [4.7, 10.15, 10.28], [6.73, 7.7, 2.78], [0.4, 10.57, 10.87], [3.46, 7.46, 5.87], [7.87, 4.6, 7.46], [7.2, 1.42, 3.53], [9.59, 4.07, 4.95], [4.78, 1.0, 2.41], [6.0, 10.16, 3.88], [3.95, 5.11, 9.68], [7.49, 2.51, 0.4], [7.37, 10.68, 6.1], [6.45, 10.06, 1.17], [9.71, 6.3, 6.37], [1.57, 5.25, 5.56], [5.71, 5.57, 3.84], [5.08, 1.91, 10.97], [10.4, 0.08, 2.46], [2.42, 8.84, 10.88], [5.22, 6.53, 7.49], [10.64, 6.34, 3.86], [3.94, 7.76, 9.24], [9.25, 4.28, 10.71], [0.47, 10.44, 7.12], [8.39, 6.84, 10.8], [6.71, 2.87, 8.97], [0.89, 8.37, 5.52], [6.86, 8.8, 9.91], [10.95, 7.98, 9.72], [9.67, 2.74, 1.71], [7.83, 5.22, 1.69], [9.54, 1.65, 10.13], [1.76, 6.9, 1.57], [10.39, 6.12, 1.12], [5.31, 3.43, 6.86], [8.65, 9.06, 4.65], [4.22, 0.98, 7.34], [8.08, 6.01, 4.45], [0.57, 10.65, 4.54], [1.15, 7.06, 7.75], [7.45, 2.34, 6.32], [3.36, 3.07, 1.37], [2.99, 2.92, 5.88], [2.81, 10.35, 5.91]], "Si": [[2.4, 4.48, 9.45], [0.23, 2.77, 2.18], [8.89, 5.85, 7.75], [10.37, 9.3, 10.54], [9.63, 5.72, 4.87], [3.76, 10.46, 7.22], [1.98, 2.82, 0.57], [1.26, 9.93, 5.8], [6.51, 1.94, 10.27], [4.74, 6.39, 9.03], [4.37, 2.22, 6.25], [8.31, 0.98, 6.26], [4.9, 7.79, 6.45], [6.83, 3.36, 7.44], [7.13, 9.45, 5.01], [7.4, 7.33, 9.65], [8.67, 0.39, 9.33], [1.79, 3.92, 6.44], [0.9, 5.69, 0.85], [4.77, 2.34, 1.48], [0.43, 6.57, 9.09], [6.68, 6.82, 4.16], [3.49, 9.21, 9.78], [5.77, 0.8, 3.69], [9.05, 2.78, 0.2], [10.56, 2.76, 5.31], [8.94, 5.61, 0.6], [6.28, 10.09, 10.64], [2.55, 8.42, 1.44], [10.65, 0.73, 3.94], [0.75, 10.9, 1.42]]}}, "density": {"method": "The volume that VASP's r²SCAN+rVV10 gave after the learned potential's quench.", "known_error": "It was 4% from the measured density (root mean square) in 45 oxide glasses and dense films.", "g_per_cm3": 3.26}, "thermal_conductivity": {"method": "Calculated by the harmonic theory of Allen and Feldman, in r²SCAN+rVV10 without spin, by our plane-wave PAW DFT code. That relaxed the cell's atoms again at its volume, to 0.003 eV/Å, and found its force constants by perturbation theory, at 500 eV and Γ. They were interpolated to 4×4×4 wavevectors, with the long-ranged forces of the Born charges. A mode's diffusivity sums its couplings to the others by the heat flux, and we gave that sum's delta function a Gaussian's standard deviation of 1.4 meV, which is four spacings of the lower half of the modes. The modes have Bose–Einstein statistics, and the structure is frozen at every temperature. Anharmonicity, the long free paths of sound waves, any electrons' heat and a film's interfaces are left out.", "known_error": "It usually reads low, and it failed its check on films. For about 55 bulk oxide glasses at room temperature, it gave a median 0.8 of the measured value, and 0.65 to 1.1 for eight in ten. About a quarter of those were measured as diffusivities, which we multiplied by our own heat capacities. For 19 oxide and nitride films the median was 0.8 too, but that range was 0.5 to 1.6, and it predicted the changes between one laboratory's films no better than assuming none. In–Zn and In–Ga–Zn oxides read 0.45 to 0.75, and no oxide of Hf or Zr could be checked. Other temperatures are nearly unchecked, and the cold values can be much lower still, as Si₃N₄'s was at 100 K.", "at_300_k_w_per_m_k": 0.947, "along_x_y_and_z_at_300_k_w_per_m_k": [0.943, 1.04, 0.862], "by_temperature_w_per_m_k": {"100 K": 0.417, "150 K": 0.616, "200 K": 0.761, "250 K": 0.867, "300 K": 0.947, "400 K": 1.06, "500 K": 1.12, "600 K": 1.17}}, "dielectric_response": {"method": "Perturbation theory in r²SCAN+rVV10 by our DFT code, on a shifted 2×2×2 mesh, with the ions' part from the harmonic modes at Γ. One soft mode can dominate that part in a cell.", "known_error": "These weren't themselves checked against measurements. In 356 oxide cells both constants were a median 2% above those of a method in VASP, whose static constant erred by about 25% against measured oxides. That one was 1.6 to 1.8 times too high for five of nine films with much La or Zr, and only 0.4 to 0.6 of the four highest measured constants, those of Nb₂O₅, SrTa₂O₆, LaLuO₃ and a bismuth borate.", "electronic_dielectric_constant": 2.93, "static_dielectric_constant": 8.66, "mean_born_charges_e": {"Al": 2.76, "La": 3.91, "N": -2.21, "O": -1.84, "Si": 3.27}}, "run_times": ["r²SCAN+rVV10 relaxation, perturbation theory with a field and Allen–Feldman sums in our DFT code (104 atoms): 438 s on 16 vCPUs (AMD EPYC)."]}